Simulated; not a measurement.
{"formula": "BaAg2Bi2O6", "space_group": "C2/m", "property": "electric field gradients and quadrupole couplings", "method": {"name": "r²SCAN", "program": "dft", "known_error": "In our tests on 74 crystals, 83 quadrupole couplings of various elements lay typically 10% from the measured ones, and within 25% four times in five, though small ones can be far off."}, "notes": ["The gradients are for atoms at rest. Vzz is the tensor's principal value of largest size. A coupling is the size of eQVzz/h, for the isotope's tabulated quadrupole moment Q (Stone, IAEA, INDC(NDS)-0833, 2021, and for Bi arXiv:2503.19488). A site's number counts its element's sites in the structure's order. The gradients are calculated with harder PAW data than usual, which can change the gradients at elements other than Bi by about a tenth.", "Spin–orbit coupling is left out, which can move the gradients at and beside Bi. In our tests it moved some heavy elements' by next to nothing, and Bi's in Bi₂Se₃ by over half.", "The remaining notes are on the crystal's structure and ground state.", "r²SCAN puts Cu's and Ag's filled d levels too high, so such a compound's gap is typically 0.8 to 1.5 eV too narrow, and can close."], "caution": "Some of these results are doubtful; see the notes after them.", "structure": {"cell": {"a": 6.459, "b": 10.771, "c": 6.985, "beta": 113.98}, "sites": [["Ag", "4g", 0, 0.1988, 0], ["Ba", "2c", 0, 0, 0.5], ["Bi", "4h", 0, 0.3406, 0.5], ["O", "4i", 0.4515, 0, 0.669], ["O", "8j", 0.1246, 0.1951, 0.3209]], "relaxed_in": "r²SCAN", "starting_structure": "a calculated one from the Alexandria database"}, "values": {"sites": {"Ag": {"Vzz_1e21_V_per_m2": -23.8, "asymmetry": 0.14}, "Ba": {"Vzz_1e21_V_per_m2": 15.0, "asymmetry": 0.82, "isotope": "137Ba", "quadrupole_coupling_size_MHz": 85.3, "highest_NQR_line_MHz": 47.2}, "Bi": {"Vzz_1e21_V_per_m2": -19.9, "asymmetry": 0.92, "Vzz_axis": "along b", "isotope": "209Bi", "quadrupole_coupling_size_MHz": 203, "highest_NQR_line_MHz": 31.3}, "O1": {"Vzz_1e21_V_per_m2": 11.5, "asymmetry": 0.23, "isotope": "17O", "quadrupole_coupling_size_MHz": 7.14, "highest_NQR_line_MHz": 2.12}, "O2": {"Vzz_1e21_V_per_m2": -9.16, "asymmetry": 0.75, "isotope": "17O", "quadrupole_coupling_size_MHz": 5.67, "highest_NQR_line_MHz": 1.56}}}, "ground_state": {"method": "r²SCAN", "program": "dft", "energy_above_hull_meV_per_atom": 156, "magnetic_order": "none"}, "notes_on_the_results": {"notes": ["By Löwdin's projections, Bi's p orbital along the axis of Vzz holds 0.57 electrons, and the two across it 0.54 each on average. These counts move charge from anions to cations, so they compare only between sites with like neighbours, and to about 0.03 electron. In our tests an imbalance of under 0.2 electron followed the gradient poorly.", "At Ag, Ba, O1 and O2, a coarser mesh of k-points may change the gradient by up to a quarter, or by 0.04 × 10²¹ V/m² where it is small.", "Where the asymmetry is near 1, Vzz's sign and axis say little.", "The remaining notes are on the crystal's structure and ground state.", "The crystal's relaxation began in space group P-1 with 11 atoms in the primitive cell, and ended within 0.03 Å of the higher symmetry of space group C2/m."]}, "run_times": {"this_property": ["r²SCAN single point with electric field gradients, 2 runs (11 atoms, 800 eV cutoff): 34 s (448 k-points) and 97 s (900 k-points) on 16 vCPUs (AMD EPYC).", "r²SCAN single point (11 atoms, 448 k-points): 20 s on 16 vCPUs (AMD EPYC).", "Together these used 40 vCPU-minutes."]}}